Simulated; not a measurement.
{"material": "amorphous SiO₂/largely crystalline HfO₂ with an oxide layer of 75% Tl and 25% Ti", "family": "dipole layers between amorphous silica and largely crystalline hafnia", "design": {"dopant": "Tl", "codopant": "Ti", "share": 25}, "added_cations_1e14_per_cm2": {"Ti": 1.81, "Tl": 5.44}, "method": "Learned potentials made this structure. NEP89 quenched the two films, and PET-MAD relaxed them, and then, with every mass set to 25 u, melted the middle of the stack at 5000 K, held it at 3200 K for 4.5 ps, cooled it to 1400 K in 9 ps and then to 100 K, and relaxed it. r²SCAN at 500 eV (PAW, Γ point, dipole correction) then relaxed it for up to 12 steps, towards 0.12 eV/Å. Atoms tagged 0 stayed where the potentials put them, and those tagged 2 moved as one body. The undoped stacks' and crystalline oxides' values were calculated beforehand in the DFT code, with the same PAW files. A threshold shift is the vacuum step of a blank, which is the same stack with a layer of HfO₂, less this stack's.", "check_against_measurements": "This method missed its check: for six elements, differences between mean shifts were 0.32 V off, where 0.25 was allowed and predicting no change gives 0.44. That supports a large change's direction, and not its size. The other quantities are unchecked. Measured with Ti alone, in other stacks: about +0.25 V for 1 nm of its oxide (Maeng et al., Applied Physics Letters 96, 082905, 2010). No measured shift was compared for Tl.", "limits": "There is no silicon channel, gate metal or fixed charge, and the layer was put at the interface by hand. The potentials have no explicit long-range electrostatics. PET-MAD's energies favour large dipoles more than r²SCAN's do, so it probably exaggerates differences between layers. The slab's free faces can set its gap. The melt's height is fixed by an assumed volume for each oxide, which the added thickness mostly repeats.", "note": "This is one small glass. Its step scatters from glass to glass by 0.6 to 1.2 V, depending on the layer, so only the mean of many is a prediction. A state's shares are as the DFT code divides it among the atoms, and another division would give other shares.", "zero_of_the_shifts": "The blank only adds HfO₂ to HfO₂, which should shift nothing, yet its vacuum step lies 0.26 ± 0.05 V from that of the stack with no layer, for an unknown cause. So the zero of these shifts is unsure by about that much, and those from the blank were mostly more negative than the measured ones.", "threshold_shift_of_all_cells_V": {"mean": -0.962, "standard_error": 0.072, "cells": 125, "mean_from_the_stack_with_no_layer": -0.69}, "r2SCAN": {"vacuum_step_hafnia_less_silica_eV": -1.091, "slab_gap_eV": 2.908, "highest_filled_state_shares": {"O": 0.65, "Si": 0.03, "Hf": 0.01, "Ti": 0.0, "Tl": 0.31}, "lowest_empty_state_shares": {"O": 0.2, "Si": 0.01, "Hf": 0.02, "Ti": 0.76, "Tl": 0.01}, "threshold_shift_V": -0.278, "largest_force_left_eV_per_angstrom": 0.091, "dopants": {"Ti": {"effective_coordination_number": 3.77, "oxygen_bond_angstrom": 1.839, "share_of_its_oxygens_on_Si": 0.38, "share_of_its_oxygens_on_Hf": 0.75}, "Tl": {"effective_coordination_number": 4.86, "oxygen_bond_angstrom": 2.727, "share_of_its_oxygens_on_Si": 0.78, "share_of_its_oxygens_on_Hf": 0.44}}, "Si_O_Si_bridges": 41, "oxygens_on_one_Si": 14, "O_O_bonds": 0}, "structure_from_the_learned_potentials": {"cell_angstrom": [10.5, 10.5, 29.0], "elements": "O O Si O O O O Si Si O O Si O O O Si O O Si Si Si O O Si O O O Si O O Si Si O O O O O Si Si O O O Si Si O O Si O O Si O O O O O O O O O Si O Si Si O O O O Si Si O O Si Hf O O O Hf Hf O O O Hf O Hf O Hf Hf O O Hf Hf O O O O Hf O O O O Hf Hf O Hf Hf O O O O O O O O O Hf Hf Hf Hf O O O O O Hf O O Hf O O O O Hf O O O Hf Hf O O O Hf O O O O O Ti O O Ti O Tl Tl Tl Tl O Tl O Tl", "tags": "100010111010110001101101111100110011101101010001000101011110010100001000112212121111212222222122211212122112112211121222122111111112122211221221111111111111111", "positions_angstrom": [[10.426, 4.675, 12.116], [0.514, 7.755, 8.279], [7.578, 5.099, 6.318], [5.448, 2.96, 7.672], [9.523, 1.707, 11.432], [6.96, 9.418, 6.101], [5.355, 9.904, 10.544], [9.236, 5.12, 11.137], [2.649, 0.533, 9.691], [1.35, 4.02, 5.734], [0.868, 8.708, 14.74], [0.034, 3.964, 6.718], [1.234, 1.326, 9.914], [4.41, 9.78, 13.168], [3.249, 5.728, 5.964], [6.077, 6.374, 8.572], [7.47, 6.648, 5.744], [8.278, 7.901, 10.629], [10.251, 0.8, 10.306], [3.808, 7.034, 6.728], [8.11, 2.555, 11.448], [8.45, 3.829, 10.52], [5.039, 7.69, 5.899], [8.116, 3.508, 14.569], [0.887, 7.736, 12.211], [9.237, 8.83, 12.982], [6.782, 1.859, 10.754], [7.113, 7.016, 11.365], [6.71, 7.757, 8.005], [0.316, 5.029, 7.909], [6.618, 0.328, 10.105], [4.186, 9.466, 11.625], [4.504, 6.445, 8.102], [2.979, 3.756, 7.805], [9.72, 3.925, 14.723], [3.036, 0.079, 11.179], [9.793, 6.0, 9.911], [4.164, 3.02, 8.629], [8.942, 9.134, 11.388], [10.093, 6.567, 14.304], [4.05, 3.232, 5.481], [1.819, 6.319, 10.023], [5.555, 2.891, 6.066], [0.015, 7.975, 13.575], [9.461, 0.794, 8.912], [3.743, 1.508, 9.037], [9.966, 0.881, 7.382], [7.832, 10.254, 11.046], [0.534, 10.145, 7.07], [2.902, 4.169, 6.214], [2.411, 9.718, 8.809], [6.219, 6.309, 10.172], [6.595, 4.036, 5.554], [7.812, 3.023, 13.0], [0.008, 2.388, 7.106], [5.457, 0.522, 16.36], [6.214, 7.751, 12.421], [3.442, 8.007, 11.346], [10.332, 9.763, 10.811], [0.559, 6.25, 8.92], [9.084, 4.483, 6.152], [3.863, 0.343, 16.516], [1.488, 8.949, 7.723], [4.412, 3.85, 9.963], [8.576, 0.774, 6.572], [6.12, 1.372, 5.891], [6.996, 5.216, 7.853], [7.029, 0.372, 6.827], [2.174, 6.986, 11.515], [2.605, 8.134, 6.838], [6.599, 0.377, 8.451], [6.583, 7.89, 6.38], [3.147, 3.737, 15.911], [0.06, 5.752, 19.576], [6.433, 5.52, 23.511], [1.514, 0.272, 21.705], [3.796, 3.635, 19.3], [2.625, 9.019, 21.987], [1.105, 9.923, 17.226], [9.291, 3.77, 21.506], [7.555, 2.315, 15.494], [9.354, 5.708, 16.142], [8.059, 5.841, 12.011], [9.056, 3.96, 19.314], [3.991, 2.022, 23.475], [1.547, 0.036, 19.113], [0.039, 0.268, 23.092], [4.044, 0.272, 21.511], [9.24, 2.021, 23.466], [2.628, 2.021, 21.996], [7.875, 5.519, 21.983], [9.238, 5.524, 23.462], [6.435, 9.015, 23.511], [2.892, 1.944, 19.898], [1.182, 2.02, 23.519], [5.29, 0.266, 23.096], [4.042, 3.769, 21.512], [1.591, 5.279, 15.819], [0.144, 1.408, 19.018], [6.76, 3.767, 21.704], [1.355, 5.64, 18.062], [5.288, 7.267, 23.089], [8.25, 0.532, 17.572], [5.289, 3.768, 23.097], [7.877, 2.019, 21.989], [8.052, 5.581, 19.877], [2.818, 5.494, 19.797], [1.511, 3.77, 21.706], [2.618, 7.32, 17.752], [0.015, 7.134, 17.255], [9.289, 7.268, 21.5], [6.761, 0.268, 21.702], [7.952, 6.437, 17.38], [4.766, 4.828, 15.764], [0.98, 4.872, 13.829], [0.036, 3.769, 23.095], [6.248, 5.028, 17.158], [2.625, 5.521, 21.989], [1.181, 5.522, 23.513], [9.293, 0.273, 21.504], [7.562, 3.653, 17.9], [4.039, 7.267, 21.505], [6.434, 2.016, 23.515], [3.994, 7.308, 19.331], [5.06, 3.251, 17.794], [10.101, 4.406, 17.519], [8.99, 0.223, 19.382], [2.419, 3.872, 17.842], [8.246, 2.117, 19.913], [2.824, 9.098, 19.948], [5.302, 8.813, 19.269], [0.036, 7.269, 23.087], [0.004, 9.205, 19.411], [1.508, 7.27, 21.695], [3.991, 9.017, 23.462], [7.875, 9.018, 21.981], [6.726, 1.76, 17.393], [8.051, 8.908, 19.844], [6.759, 7.269, 21.694], [1.183, 9.016, 23.511], [9.229, 7.317, 19.24], [9.24, 9.02, 23.457], [3.99, 5.522, 23.467], [3.146, 1.675, 15.933], [2.297, 3.446, 14.098], [3.465, 0.222, 18.108], [1.704, 8.52, 16.426], [7.538, 4.912, 15.264], [3.276, 9.442, 15.886], [4.63, 10.43, 19.616], [5.851, 1.077, 19.147], [2.116, 0.597, 13.68], [6.692, 10.279, 14.078], [4.688, 7.357, 14.255], [5.274, 4.46, 12.066], [2.465, 5.836, 12.633], [2.232, 3.533, 11.115], [5.171, 5.857, 18.612], [10.338, 1.654, 16.308]]}, "structure_after_r2SCAN": {"cell_angstrom": [10.5, 10.5, 29.0], "elements": "O O Si O O O O Si Si O O Si O O O Si O O Si Si Si O O Si O O O Si O O Si Si O O O O O Si Si O O O Si Si O O Si O O Si O O O O O O O O O Si O Si Si O O O O Si Si O O Si Hf O O O Hf Hf O O O Hf O Hf O Hf Hf O O Hf Hf O O O O Hf O O O O Hf Hf O Hf Hf O O O O O O O O O Hf Hf Hf Hf O O O O O Hf O O Hf O O O O Hf O O O Hf Hf O O O Hf O O O O O Ti O O Ti O Tl Tl Tl Tl O Tl O Tl", "tags": "100010111010110001101101111100110011101101010001000101011110010100001000112212121111212222222122211212122112112211121222122111111112122211221221111111111111111", "positions_angstrom": [[10.41, 4.586, 11.994], [0.514, 7.755, 8.279], [7.578, 5.099, 6.318], [5.448, 2.96, 7.672], [9.503, 1.707, 11.397], [6.96, 9.418, 6.101], [5.355, 9.868, 10.512], [9.215, 5.076, 11.054], [2.65, 0.531, 9.686], [1.35, 4.02, 5.734], [0.924, 8.587, 14.566], [0.034, 3.964, 6.718], [1.231, 1.305, 9.906], [4.429, 9.754, 13.135], [3.249, 5.728, 5.964], [6.077, 6.374, 8.572], [7.47, 6.648, 5.744], [8.253, 7.882, 10.565], [10.248, 0.787, 10.3], [3.808, 7.034, 6.728], [8.089, 2.548, 11.339], [8.439, 3.804, 10.387], [5.039, 7.69, 5.899], [8.108, 3.435, 14.424], [0.867, 7.676, 12.054], [9.239, 8.753, 12.914], [6.759, 1.833, 10.697], [7.12, 6.986, 11.338], [6.71, 7.757, 8.005], [0.316, 5.029, 7.909], [6.61, 0.299, 10.088], [4.192, 9.448, 11.601], [4.504, 6.445, 8.102], [2.979, 3.756, 7.805], [9.717, 3.822, 14.565], [3.05, 0.069, 11.164], [9.791, 6.022, 9.892], [4.164, 3.02, 8.629], [8.93, 9.098, 11.334], [10.116, 6.462, 14.142], [4.05, 3.232, 5.481], [1.859, 6.294, 9.952], [5.555, 2.891, 6.066], [0.025, 7.874, 13.437], [9.461, 0.794, 8.912], [3.743, 1.508, 9.037], [9.966, 0.881, 7.382], [7.825, 10.231, 11.03], [0.534, 10.145, 7.07], [2.902, 4.169, 6.214], [2.411, 9.718, 8.809], [6.195, 6.296, 10.169], [6.595, 4.036, 5.554], [7.756, 3.043, 12.86], [0.008, 2.388, 7.106], [5.49, 0.371, 16.187], [6.261, 7.72, 12.424], [3.455, 7.99, 11.302], [10.32, 9.749, 10.784], [0.559, 6.25, 8.92], [9.084, 4.483, 6.152], [3.895, 0.19, 16.299], [1.488, 8.949, 7.723], [4.446, 3.853, 9.948], [8.576, 0.774, 6.572], [6.12, 1.372, 5.891], [6.996, 5.216, 7.853], [7.029, 0.372, 6.827], [2.2, 6.96, 11.44], [2.605, 8.134, 6.838], [6.599, 0.377, 8.451], [6.583, 7.89, 6.38], [3.177, 3.572, 15.692], [0.079, 5.568, 19.36], [6.435, 5.335, 23.262], [1.516, 0.087, 21.456], [3.799, 3.448, 19.068], [2.627, 8.834, 21.738], [1.127, 9.787, 16.999], [9.292, 3.585, 21.257], [7.525, 2.232, 15.317], [9.379, 5.597, 15.967], [8.067, 5.8, 11.948], [9.085, 3.781, 19.078], [3.992, 1.837, 23.226], [1.544, -0.102, 18.895], [0.04, 0.083, 22.843], [4.046, 0.087, 21.262], [9.241, 1.836, 23.217], [2.63, 1.836, 21.746], [7.876, 5.334, 21.734], [9.239, 5.339, 23.213], [6.436, 8.83, 23.262], [2.866, 1.778, 19.659], [1.183, 1.835, 23.27], [5.291, 0.081, 22.847], [4.043, 3.584, 21.262], [1.631, 5.129, 15.631], [0.133, 1.26, 18.762], [6.762, 3.582, 21.455], [1.381, 5.463, 17.856], [5.29, 7.082, 22.84], [8.255, 0.346, 17.319], [5.29, 3.583, 22.848], [7.878, 1.834, 21.74], [8.065, 5.387, 19.642], [2.846, 5.316, 19.556], [1.513, 3.585, 21.456], [2.637, 7.147, 17.534], [0.048, 6.978, 17.061], [9.29, 7.083, 21.251], [6.763, 0.083, 21.452], [7.996, 6.328, 17.218], [4.779, 4.669, 15.541], [1.0, 4.748, 13.686], [0.038, 3.584, 22.845], [6.263, 4.879, 16.941], [2.626, 5.336, 21.74], [1.182, 5.337, 23.264], [9.294, 0.088, 21.255], [7.586, 3.518, 17.68], [4.041, 7.082, 21.256], [6.435, 1.831, 23.266], [4.002, 7.153, 19.098], [5.086, 3.117, 17.574], [10.124, 4.253, 17.297], [8.993, 0.039, 19.137], [2.443, 3.693, 17.614], [8.225, 1.929, 19.648], [2.826, 8.93, 19.696], [5.302, 8.663, 19.006], [0.038, 7.084, 22.837], [0.016, 9.059, 19.169], [1.509, 7.085, 21.445], [3.993, 8.832, 23.212], [7.876, 8.833, 21.732], [6.752, 1.618, 17.224], [8.056, 8.727, 19.591], [6.76, 7.084, 21.445], [1.184, 8.831, 23.262], [9.219, 7.131, 18.994], [9.242, 8.835, 23.208], [3.991, 5.337, 23.218], [3.194, 1.514, 15.68], [2.32, 3.315, 13.864], [3.469, 0.103, 17.883], [1.743, 8.369, 16.246], [7.539, 4.84, 15.1], [3.325, 9.266, 15.719], [4.628, 10.266, 19.38], [5.829, 0.957, 18.951], [1.988, 0.532, 13.55], [6.759, 10.184, 13.966], [4.658, 7.314, 14.196], [5.189, 4.418, 12.123], [2.466, 5.794, 12.543], [2.164, 3.61, 10.872], [5.196, 5.753, 18.356], [10.273, 1.446, 16.073]]}, "run_times": ["melt and quench of 2 cells with the learned potential PET-MAD, 64 runs (159 atoms): 1,997 to 5,311 s each on 4 vCPUs (AMD EPYC, Intel Xeon).", "r²SCAN relaxation, 125 runs (159 atoms): 112 to 1,273 s each on 16 vCPUs (AMD EPYC, Intel Xeon).", "HSE06 single point, 4 runs (159 atoms): 459 to 720 s each on 16 vCPUs (AMD EPYC)."]}